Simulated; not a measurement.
{"formula": "BiIn2CrO6", "space_group": "R3", "property": "relaxed structure and formation energy", "method": {"name": "r²SCAN+U (U = 1 eV on Cr)", "program": "dft", "known_error": "On oxides and halides with a U in our tests, it missed measured formation enthalpies by 0.03 eV per atom and volumes by 1% on average. Its competing phases and elements may have used any of our builds. Put on one zero, their energies agreed within 0.13 meV per atom in nine of ten, but about one magnetic run in fifty ended in another state."}, "notes": ["A learned potential took the relaxation's first steps, and DFT finished it. No distortion of lower symmetry was looked for, except any that an order of spins or orbitals brings, so the crystal may be unstable against one.", "The values with spin–orbit coupling rest on a further run, with no atom moved and the spins started along c. All the others leave it out. In our tests on four compounds of Pb, formation energies lay 0.12 eV per atom below measured enthalpies on average without the coupling, and 0.03 below with it.", "The hull is built from a list of measured and predicted phases of these elements, in the same method. Most of those were relaxed by a learned potential and then loosely by DFT, which in a few left the potential's cell as it was.", "The energies of the metals with a U, and of O₂, F₂ and Cl₂, each have a shift that is fitted to measured formation enthalpies.", "A label such as In1 counts that element's sites, in the structure's order.", "Our list of phases has no other structure of this formula, so none was compared.", "Its gap is called direct or indirect in the zone of the magnetic cell, which is twice as large as the crystal's primitive cell and folds its bands.", "In our tests on oxides, the gap in r²SCAN with a U missed measured ones by 0.5 eV on average, and was about as often too wide as too narrow.", "With spin–orbit coupling a gap in r²SCAN+U is usually too narrow, so it needn't be nearer the real one than the gap without.", "r²SCAN+U can choose the wrong magnetic order, or give one to a crystal that really has none."], "structure": {"cell": {"a": 5.516, "c": 14.617}, "sites": [["Bi", "3a", 0, 0, 0], ["In", "3a", 0, 0, 0.2158], ["In", "3a", 0, 0, 0.7292], ["Cr", "3a", 0, 0, 0.521], ["O", "9b", 0.0059, 0.6487, 0.7874], ["O", "9b", 0.0732, 0.3792, 0.278]], "relaxed_in": "r²SCAN+U (U = 1 eV on Cr)", "before_relaxation": {"source": "a calculated one from the Alexandria database", "space_group": "R3", "cell": {"a": 5.588, "c": 14.83}, "sites": [["Bi", "3a", 0, 0, 0], ["In", "3a", 0, 0, 0.2146], ["In", "3a", 0, 0, 0.7268], ["Cr", "3a", 0, 0, 0.5182], ["O", "9b", 0.0078, 0.6486, 0.7845], ["O", "9b", 0.0706, 0.3794, 0.2755]]}}, "values": {"formation_energy_eV_per_atom": -1.808, "energy_above_hull_meV_per_atom": 98, "band_gap_eV": 2.61, "gap_is_direct": false, "least_direct_gap_eV": 2.73, "density_g_per_cm3": 7.59, "volume_Å3_per_atom": 12.84, "magnetic_order": "antiferromagnetic", "kind_of_order_is_decided_in_this_method": true, "net_moment_μB_per_formula_unit": 0.0, "formation_energy_with_spin_orbit_eV_per_atom": -1.758, "band_gap_with_spin_orbit_eV": 2.33, "dimensions_of_bonding": 3, "is_polar": true, "nearest_neighbours_Å": {"Cr–O": 2.01, "In–O": 2.13, "Bi–O": 2.28}, "neighbours": {"Bi": "6 O (3 at 2.28 and 3 at 2.49 Å) [BiO₆ octahedron, angles 75 to 108°]", "In1": "6 O (3 at 2.13 and 3 at 2.24 Å) [InO₆ octahedron, angles 77 to 103°]", "In2": "6 O (3 at 2.13 and 3 at 2.29 Å) [InO₆ octahedron, angles 70 to 105°]", "Cr": "6 O (3 at 2.01 and 3 at 2.06 Å) [CrO₆ octahedron, angles 82 to 99°]", "O1": "1 Cr at 2.06 Å, 2 In at 2.13 and 2.24 Å and 1 Bi at 2.49 Å", "O2": "1 Cr at 2.01 Å, 2 In at 2.13 and 2.29 Å and 1 Bi at 2.28 Å"}, "shortest_distances_of_other_pairs_Å": {"In–Cr": 3.04, "Bi–In": 3.15, "Bi–Cr": 3.83, "In–In": 3.89}, "lowest_mixture_of_other_formulas": [{"formula": "In2O3", "space_group": "Ia-3", "share_of_atoms": 0.5, "formation_energy_eV_per_atom": -1.94, "structure_is_from": "the Materials Project"}, {"formula": "Bi2O3", "space_group": "P2_1/c", "share_of_atoms": 0.25, "formation_energy_eV_per_atom": -1.373, "structure_is_from": "the Materials Project"}, {"formula": "Cr2O3", "space_group": "R-3c", "share_of_atoms": 0.25, "formation_energy_eV_per_atom": -2.375, "structure_is_from": "the Materials Project"}], "energy_above_that_mixture_meV_per_atom": 98}, "notes_on_the_results": {"notes": ["Through its 6 O, Bi shares a face with 1 In, edges with 3 In, and corners with 3 In and 6 Cr. Through its 6 O, In1 shares a face with 1 Bi, edges with 3 Cr, and corners with 3 Bi and 6 In (In–O–In 126 to 138°). Through its 6 O, In2 shares a face with 1 Cr, edges with 3 Bi, and corners with 6 In (In–O–In 126 to 138°) and 3 Cr. Through its 6 O, Cr shares a face with 1 In, edges with 3 In, and corners with 6 Bi and 3 In.", "The formation energy is relative to rhombohedral Bi, tetragonal In, Cr's fitted energy and O₂'s fitted energy.", "Occupations of the d shells' natural orbitals, out of 1 for each spin, with U = 1 eV on Cr: Cr, majority 0.98 × 3, 0.30 × 2 and minority 0.23 × 2, 0.08 × 3."]}, "run_times": {"relaxation_and_ground_state": ["The learned potential PET-OMat, first guess at the structure, which DFT may not use (10 atoms): 13 s on 4 vCPUs (AMD EPYC).", "r²SCAN+U single point, 3 runs (spin-polarised): from 9 s (10 atoms, 4×4×4 k-mesh, light settings) to 15 s (10 atoms, 4×4×4 k-mesh) on 4 vCPUs (AMD EPYC), summing to 34 s.", "r²SCAN+U single point, 5 runs (spin-polarised): from 5 s (20 atoms, 32 k-points, light settings) to 15 s (20 atoms, 196 k-points) on 16 vCPUs (AMD EPYC), summing to 46 s.", "r²SCAN+U relaxation (10 atoms, 4×4×4 k-mesh, spin-polarised, 6 steps): 20 s on 4 vCPUs (AMD EPYC).", "r²SCAN+U single point (10 atoms, 4×4×4 k-mesh, light settings): 7 s on 4 vCPUs (AMD EPYC).", "r²SCAN+U single point with band energies, 2 runs (20 atoms, 196 k-points, spin-polarised): 26 s (bands at 50 k-points) and 30 s (bands at 63 k-points) on 16 vCPUs (AMD EPYC).", "r²SCAN+U single point with band energies (20 atoms, 32 k-points, bands at 8 k-points, spin-polarised): 18 s on 4 vCPUs (AMD EPYC).", "r²SCAN+U+SOC single point with band energies, 2 runs (20 atoms, 32 k-points): 16 s (with a search for the band edges over many further k-points) and 18 s (bands at 8 k-points) on 16 vCPUs (AMD EPYC).", "Together these used 42 vCPU-minutes."]}}